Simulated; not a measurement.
{"formula": "Sr3Al2N4", "space_group": "Pnna", "property": "surface energy and band edges", "of": {"face": "(1 0 1)", "termination": "Sr, with Sr at 0.62 Å and N at 0.80 Å beneath it as cut"}, "method": {"name": "r²SCAN on a slab, with HSE06 for the band edges that are marked so", "program": "dft", "known_error": "In our tests on ten faces, ionisation energies were on average 0.4 eV off in HSE06 and 0.8 in r²SCAN, and up to 1.1 and 1.7 too low (MgO), and seven faces' affinities 0.3 and 0.4 eV off on average, and up to 0.9 and 1.2; the surface energy is untested."}, "notes": ["The band edges are the crystal's own, and leave out the face's states in the gap.", "The cut breaks 21.4 Sr–N (2.50 to 3.11 Å) bonds per nm², for the two new faces together.", "The slab is bare and stoichiometric. A learned potential (PET-OMat) chose its cut and starting positions, from which r²SCAN relaxed it, with its middle held. A reconstruction may have been missed.", "The remaining notes are on the crystal's structure and ground state.", "The gap in r²SCAN is typically 20 to 30% too narrow, by our tests."], "caution": "Some of these results are doubtful; see the notes after them.", "structure": {"cell": {"a": 5.908, "b": 9.981, "c": 9.565}, "sites": [["Sr", "4c", 0.25, 0, 0.0949], ["Sr", "8e", 0.1167, 0.1551, 0.4151], ["Al", "4c", 0.25, 0, 0.77], ["Al", "4d", 0.6697, 0.25, 0.25], ["N", "8e", 0.0205, 0.0973, 0.6703], ["N", "8e", 0.132, 0.646, 0.6283]], "relaxed_in": "r²SCAN", "starting_structure": "a calculated one from the Materials Project", "slab": {"atoms": 144, "thickness_A": 20.1, "surface_cell": {"a": 9.98, "b": 11.24, "gamma": 90.0}}}, "values": {"surface_energy_J_per_m2": 1.16, "ionisation_energy_eV": 2.19, "electron_affinity_eV": -0.25, "ionisation_energy_hse06_eV": 2.46, "electron_affinity_hse06_eV": -0.55, "gap_at_face_eV": 0.88, "filled_surface_states_above_valence_top_eV": 0.11, "empty_surface_states_below_conduction_bottom_eV": 1.45, "tensile_surface_stress_averaged_over_directions_N_per_m": 2.0, "outer_atoms_move_out_from_slab_middle_A": {"Sr": -0.23}}, "ground_state": {"method": "r²SCAN", "program": "dft", "energy_above_hull_meV_per_atom": 0, "magnetic_order": "none"}, "notes_on_the_results": {"notes": ["The lowest of the face's empty states lies only 1.20 eV under the vacuum level, and so may reach well outside the face.", "The remaining notes are on the crystal's structure and ground state.", "Learned potentials relaxed some other structures of this formula and put them higher, and DFT didn't calculate them, so one may still be lower."]}, "run_times": {"this_property": ["The learned potential PET-OMat, first guess at the structure, which DFT may not use (36 atoms): 17 s on 4 vCPUs (AMD EPYC).", "The learned potential PET-OMat, screening and relaxations of candidate slabs, 4 runs: from 2.1 min (at most 128 atoms, 1 face) to 7.9 min (at most 128 atoms, 12 faces) on 16 vCPUs (AMD EPYC), summing to 16 min.", "r²SCAN relaxation in a fixed cell, 6 runs (cell with vacuum): from 30 s (72 atoms, 6 k-points, 6 steps) to 2.4 min (144 atoms, 6 k-points, 6 steps) on 16 vCPUs (AMD EPYC), summing to 7.7 min.", "r²SCAN single point, 11 runs: from 12 s (36 atoms, 60 k-points) to 96 s (108 atoms, 15 k-points, cell with vacuum) on 16 vCPUs (AMD EPYC), summing to 8.4 min.", "r²SCAN single point (36 atoms, 36 k-points): 37 s on 4 vCPUs (AMD EPYC).", "r²SCAN single point with band energies, 3 runs (cell with vacuum): from 2.9 min (108 atoms, 15 k-points, bands at 22 k-points) to 3.2 min (108 atoms, 12 k-points, bands at 22 k-points) on 16 vCPUs (AMD EPYC), summing to 9.1 min.", "r²SCAN single point with band energies (36 atoms, 16 k-points, bands at 1 k-point): 30 s on 4 vCPUs (AMD EPYC).", "HSE06 single point with band energies (36 atoms, 16 k-points, bands at 1 k-point): 32 s on 32 vCPUs (AMD EPYC).", "HSE06 single point, 2 runs (72 atoms, 6 k-points, cell with vacuum): 28 to 30 min each on 16 vCPUs (AMD EPYC).", "HSE06 single point (108 atoms, 4 k-points, cell with vacuum): 4.3 h on 32 vCPUs (AMD EPYC).", "Together these used 164 vCPU-hours.", "These runs were for 3 cuts of its faces together."]}}